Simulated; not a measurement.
{"series": "WO(OH)*, on the clean faces of conductors", "what_changes": "the face", "about": "These values are gathered from the members' own records, and the series may have further members that aren't given here. A pair of members is compared in the methods that have both. The methods disagree on it if two put it in opposite orders, each by more than any stated margin, and it's otherwise too close to tell if one is within that margin. Signs are counted likewise. A percentage is null where the mean size is within the margin. Agreement between methods doesn't show that they're right.", "quantities": [{"quantity": "the energy of W(solid) + 2 H2O(g) → WO(OH)* + 1.5 H2(g), in eV", "methods_and_checks": ["Plane-wave PAW DFT. rev-vdW-DF2 made the structures and vibrations, from starts that learned potentials proposed, and r²SCAN+rVV10, optB88-vdW and RPBE are single points on those structures. optB88-vdW is close kin to rev-vdW-DF2, so their agreement shows little, and RPBE has no dispersion, so it binds large fragments too weakly. A star marks what is adsorbed. Each fragment is alone in its cell on a clean face, where a film that grows is crowded and rough. Energies are electronic, with no zero-point energy unless they say so. Against 9 binding energies of H, O and small molecules on Ru, Rh and Ir, derived from measurements, the mean absolute error was 0.33 eV (29% of the mean size) in rev-vdW-DF2, 0.49 (43%) in r²SCAN+rVV10, 0.33 (29%) in optB88-vdW and 0.29 (25%) in RPBE. In rev-vdW-DF2, all of them were too strong. RPBE's error is mostly that of NH₃ and two alkanes, which it binds too weakly or not at all. In rev-vdW-DF2, 7 differences between them of over 0.2 eV (0.61 on average) were 25% off, and 100% had the right sign. So rev-vdW-DF2 missed our pass mark (0.2 eV and 25%, with differences under 50% off and 85% right in sign). Trends between faces are barely tested. No measured case had a halogen, a precursor or a large ligand, or was on Mo or a compound. In all 26 whole reactions that were checked against tabulated enthalpies (of metal halides, carbonyls and RuO₄), all four methods put the way from the gaseous precursor to the film too far uphill, by a mean 1.6 to 1.9 eV a molecule (47% to 57% of the mean size). Their spread doesn't show this error, and how it's shared among the steps is unknown."], "members": [{"member": "W(110)", "rev-vdW-DF2": -2.11, "r²SCAN+rVV10": -2.22, "optB88-vdW": -2.32, "RPBE": -1.45}, {"member": "tetragonal WSi₂(112)", "note": "In DFT 1 of its 5 starts didn't stay whole, and the lowest of those became WO* + OH*, so this minimum may be a high and short-lived one, whose energy is no guide to how strongly the face binds it.", "rev-vdW-DF2": -1.55, "r²SCAN+rVV10": -1.71, "optB88-vdW": -1.71, "RPBE": -1.12}], "agreement": {"margin": 0.05, "all methods but RPBE": {"on_each_member's_sign": {"agree": 2, "disagree": 0}, "on_each_pair's_order": {"agree": 1, "disagree": 0}}, "all methods": {"on_each_member's_sign": {"agree": 2, "disagree": 0}, "on_each_pair's_order": {"agree": 1, "disagree": 0}}, "r²SCAN+rVV10 against rev-vdW-DF2": {"on_each_member's_sign": {"agree": 2, "disagree": 0}, "on_each_pair's_order": {"agree": 1, "disagree": 0}, "mean_difference": -0.135, "mean_absolute_difference_as_percent_of_the_mean_size": 7.4, "mean_absolute_difference_in_changes_between_members_as_percent_of_their_mean_size": 8.9}, "optB88-vdW against rev-vdW-DF2": {"on_each_member's_sign": {"agree": 2, "disagree": 0}, "on_each_pair's_order": {"agree": 1, "disagree": 0}, "mean_difference": -0.185, "mean_absolute_difference_as_percent_of_the_mean_size": 10.1, "mean_absolute_difference_in_changes_between_members_as_percent_of_their_mean_size": 8.9}, "RPBE against rev-vdW-DF2": {"on_each_member's_sign": {"agree": 2, "disagree": 0}, "on_each_pair's_order": {"agree": 1, "disagree": 0}, "mean_difference": 0.545, "mean_absolute_difference_as_percent_of_the_mean_size": 29.8, "mean_absolute_difference_in_changes_between_members_as_percent_of_their_mean_size": 41.1}}}]}